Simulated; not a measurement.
{"title": "Diffusion of Cd through Cu, by vacancies", "series": ["Cd in elemental metals, on the host's site", "Guests in Cu, on the host's site"], "method": "Plane-wave PAW DFT in our DFT code, in a neutral periodic cell of the ideal crystal, of fixed size, at 0 K, with no zero-point energy or spin–orbit coupling. The learned potential PET-MAD-S 1.6 proposed starting structures, and gives none of the values. r²SCAN relaxed them with quicker settings: a 2×2×2 k-mesh, a smearing of 0.2 eV, coarser grids, larger cores for a host's late metals, and plane waves that fade out around 390 eV. r²SCAN's energies are single points at those structures, on a 6×6×6 mesh (interpolated from a coarser one) with that cutoff at 450 eV and a search for lower electronic and magnetic states, and are extrapolated from a smearing of 0.1 eV to none. PBEsol, RPBE and optB86b-vdW gave single points on the coarse mesh, with spin only where r²SCAN has moments and with those structures stretched to each one's own lattice, and take r²SCAN's correction for the mesh.", "search": "The potential found 3 forms and tried 20 paths between them. r²SCAN then made 4 relaxations, screened the saddles that could matter by single points, and made 4 climbing-image elastic bands, from bent starts. No saddle's vibrations were calculated. The search allows one vacancy, within 4.6 Å of the guest, and at most one host atom on a wrong site, so it leaves out clusters of vacancies. This is diffusion through the perfect lattice, while in a real film grain boundaries are often much faster.", "definitions": "The migration barrier is the highest saddle of the lowest path found on which the guest can travel without end, over the defect's lowest form. The pair has to travel as a whole, so the vacancy must also get round the guest, or leave it and come back. A binding energy is positive where the two attract. The activation energies are the highest saddle over the lone guest on its site, with and without the cost of making the vacancy, and hold at low temperature while few guests are paired. But where a vacancy costs less than the binding energy, most guests on these sites are paired in equilibrium, so the one with equilibrium vacancies counts from the pair, and equals the migration barrier. Clusters aren't allowed for. A guest that prefers another sort of site has to pay that difference too. A removed host atom joins the host. A relaxation volume is by how much the defect would swell a free crystal, and directions are on the conventional cell's three axes.", "known_errors": "Against measurements, the main method's activation energies were 7% off on average (0.23 eV, and at worst 32% too low, for Pt in Pt) for self-diffusion in 9 metals, and 6% off on average (0.22 eV, and at worst 17% too high, for Al in Zr) for 14 solutes in Ni, W, Ti and Zr. Differences between guests in one host were off by 0.28 eV, which is 74% of their mean size, and 10 of the 11 over 0.3 eV had the right sign. That misses our mark for the differences. The barrier wasn't checked apart from the other terms. In tests, a final mesh 1.6 times as dense moved 9 barriers by 0.01 eV on average (0.4% of their size, and 0.03 eV at most), and 21 vacancies' formation energies by 0.03 eV on average (1.4% of their size, and 0.13 eV at most). Cells of twice the size moved 14 barriers by 0.09 eV on average (3.0% of their size, and 0.39 eV at most), and 12 vacancies' formation energies by 0.07 eV on average (2.3% of their size, and 0.29 eV at most). VASP in our DFT code's place moved 7 barriers by 0.01 eV on average (0.3% of their size, and 0.02 eV at most), and 4 vacancies' formation energies by 0.01 eV on average (0.3% of their size, and 0.02 eV at most). The search can miss a lower path or form. Of 53 routes that a test searched again, twice as hard and with other potentials, 4 ended with a saddle or a resting form over 0.1 eV lower, and 2 with one that much higher, by up to 23% of the barrier. Binding energies are less sure in proportion. The denser mesh moved 7 of them by 0.03 eV on average (9% of their size, and 0.06 eV at most), and the larger cells moved 10 by 0.04 eV (10%, and 0.14 eV at most).", "host": {"name": "Cu", "structure": "face-centred cubic", "space_group": "Fm-3m (225)", "r²SCAN lattice constants, Å": [3.576, 3.576, 3.576], "r²SCAN bulk modulus, GPa": 162, "supercell": "108 sites, at least 10.73 Å from their images"}, "values": {"migration barrier, eV": {"r²SCAN": 0.82, "PBEsol": 0.83, "RPBE": 0.68, "optB86b-vdW": 0.74}, "vacancy's formation energy, eV": {"r²SCAN": 1.16, "PBEsol": 1.25, "RPBE": 0.96, "optB86b-vdW": 1.14}, "activation energy with equilibrium vacancies, eV": {"r²SCAN": 1.71, "PBEsol": 1.82, "RPBE": 1.42, "optB86b-vdW": 1.64}, "binding energy of the lowest pair, eV": {"r²SCAN": 0.26, "PBEsol": 0.26, "RPBE": 0.23, "optB86b-vdW": 0.24}, "activation energy at a fixed concentration of vacancies, eV": {"r²SCAN": 0.55, "PBEsol": 0.57, "RPBE": 0.45, "optB86b-vdW": 0.5}, "r²SCAN binding energy of a pair 4.38 Å apart, partly with the quicker settings, eV": 0.03, "the path's highest hop that moves the guest": {"in which": "the guest moves 2.14 Å", "its top over the lowest pair, eV": {"r²SCAN": 0.44, "PBEsol": 0.45, "RPBE": 0.35, "optB86b-vdW": 0.39}}, "directions": "That barrier is for travel in all three dimensions.", "agreement": "r²SCAN, PBEsol, RPBE and optB86b-vdW put the migration barrier from 0.68 to 0.83 eV, a spread of 18% of r²SCAN's value."}, "rates": {"about": "Each is log₁₀ of a rate in s⁻¹, as ν exp(−E/kT) with that functional's energy. ν is 3.3 THz, the frequency in a sine-shaped well of the limiting hop's r²SCAN height, length and mass. That leaves out the entropy and the number of equivalent hops, which can add two or more decades, and an error of 0.1 eV is 0.75 decades at 400 °C.", "one pair's passages over the highest saddle": {"100 °C": {"r²SCAN": 1.5, "PBEsol": 1.3, "RPBE": 3.3, "optB86b-vdW": 2.5}, "400 °C": {"r²SCAN": 6.4, "PBEsol": 6.3, "RPBE": 7.4, "optB86b-vdW": 7.0}, "800 °C": {"r²SCAN": 8.7, "PBEsol": 8.6, "RPBE": 9.3, "optB86b-vdW": 9.0}}, "one guest atom's, with equilibrium vacancies": {"100 °C": {"r²SCAN": -10.6, "PBEsol": -12.0, "RPBE": -6.6, "optB86b-vdW": -9.6}, "400 °C": {"r²SCAN": -0.3, "PBEsol": -1.1, "RPBE": 1.9, "optB86b-vdW": 0.2}, "800 °C": {"r²SCAN": 4.5, "PBEsol": 4.0, "RPBE": 5.9, "optB86b-vdW": 4.8}}}, "the lowest form, in r²SCAN": {"form": "The guest is on a site of Cu, 0.2 Å from its centre. Empty site: Cu (2.3 Å from the guest).", "guest's nearest atoms' distances, Å": {"Cu": [2.56, 2.56, 2.56, 2.56, 2.6, 2.6, 2.67, 2.67, 2.67, 2.67, 2.74]}, "guest's Bader charge, e": 0.22, "guest's Bader volume, Å³": 15.7, "guest's moment, μB": 0.0, "relaxation volume, Å³": 4.4, "atoms around the guest (x y z from it, Å)": "Cu -0.15 1.89 1.72; Cu 1.72 1.89 -0.15; Cu 1.72 -1.89 -0.15; Cu -0.15 -1.89 1.72; Cu -1.97 0.00 1.70; Cu 1.70 0.00 -1.97; Cu -1.95 1.82 -0.13; Cu -0.13 1.82 -1.95; Cu -0.13 -1.82 -1.95; Cu -1.95 -1.82 -0.13; Cu -1.94 0.00 -1.94; Cu -0.12 0.00 3.40; Cu 3.40 0.00 -0.12"}, "the highest saddle, in r²SCAN": {"on a hop in which": "an atom of Cu moves 2.43 Å", "that atom's nearest atoms' distances, Å": {"Cu": [2.34, 2.34, 2.34, 2.35, 2.73, 2.74, 2.75, 2.78]}, "guest's nearest atoms' distances, Å": {"Cu": [2.55, 2.56, 2.57, 2.57, 2.61, 2.61, 2.67, 2.67, 2.68, 2.69, 2.74, 3.14]}, "guest's Bader charge, e": 0.22, "guest's Bader volume, Å³": 15.3, "guest's moment, μB": 0.0, "relaxation volume, Å³": 6.0, "atoms around the guest (x y z from it, Å)": "Cu 1.75 1.86 -0.09; Cu -0.15 -1.89 1.71; Cu 1.73 -1.89 -0.15; Cu -0.29 1.91 1.69; Cu -2.00 -0.02 1.68; Cu 1.72 0.00 -1.97; Cu -0.10 1.81 -1.96; Cu -1.93 -1.84 -0.14; Cu -0.10 -1.82 -1.96; Cu -1.97 1.82 -0.17; Cu -1.91 -0.01 -1.96; Cu 1.66 0.89 2.51; Cu 3.42 0.00 -0.12; Cu -0.27 -0.05 3.44"}, "path": {"about": "Energies here are r²SCAN's with the quicker settings, over form A, which is the lowest with the final ones. These hops can be repeated without end, and each round advances the guest by 1.26 Å along [0 1 -1] on average.", "forms": {"A": {"energy, eV": 0.0, "form": "The guest is on a site of Cu, 0.2 Å from its centre. Empty site: Cu (2.3 Å from the guest)."}, "B": {"energy, eV": 0.24, "form": "The guest is on a site of Cu, 0.02 Å from its centre. Empty site: Cu (4.4 Å from the guest)."}}, "hops": [{"from": "A", "to": "B", "in which": "an atom of Cu moves 2.43 Å", "top, eV": 0.83}, {"from": "B", "to": "A", "in which": "an atom of Cu moves 2.43 Å", "top, eV": 0.83}, {"from": "A", "to": "A", "in which": "the guest moves 2.14 Å", "top, eV": 0.47}]}, "run_times": ["r²SCAN relaxation of the perfect supercell, in our DFT code (108 atoms): 44 s on 16 vCPUs (AMD EPYC).", "r²SCAN single points at the full cutoff, on the fine mesh with a search for lower electronic states, and on the coarse mesh, in our DFT code, 2 runs (107 to 108 atoms): 1,028 to 1,082 s each on 16 vCPUs (AMD EPYC).", "single points in PBEsol, RPBE, optB86b-vdW, in our DFT code, 2 runs (107 to 108 atoms): 155 to 160 s each on 8 vCPUs (AMD EPYC).", "relaxations of a reference crystal or molecule in each functional, in our DFT code, 4 runs (1 to 2 atoms): 7 to 22 s each on 8 vCPUs (AMD EPYC, Intel Xeon 6975P-C, Intel Xeon Platinum 8488C).", "a search for forms and paths with the learned potential PET-MAD-S 1.6, which only proposes structures (107 atoms): 209 s on 8 vCPUs (Intel Xeon).", "a stretch of the search for the lowest path, which is many r²SCAN relaxations and elastic bands, in our DFT code (107 atoms): 60 s on one H100.", "r²SCAN single points at the full cutoff, on the fine mesh with a search for lower electronic states, and on the coarse mesh, in our DFT code, 5 runs (107 to 108 atoms): 37 to 42 s each on one H100.", "single points in PBEsol, RPBE, optB86b-vdW, in our DFT code, 2 runs (107 to 108 atoms): 14 to 24 s each on one H100.", "a search for single sites' forms with the learned potential PET-MAD-S 1.6, which only proposes structures, 2 runs (107 to 108 atoms): 73 to 131 s each on 4 vCPUs (AMD EPYC).", "r²SCAN relaxations of one site, in our DFT code, 2 runs (107 to 108 atoms): 48 to 68 s each on 8 vCPUs (AMD EPYC, AMD EPYC 9755)."]}